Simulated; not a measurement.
{"formula": "SrSnO3", "space_group": "Cmcm", "property": "point defect", "of": {"defect": "O vacancy", "site": ["O", "4c", 0, 0.9337, 0.25]}, "method": {"name": "HSE06 supercell at one k-point, with the atoms held where r²SCAN left them after a search in PBEsol, and corrected for its size", "program": "VASP 6.6.1, with our DFT code for the band gap and the permittivities, and pydefect 0.10.1 for the correction", "known_error": "Seven anion vacancies' levels were 0.5 eV from measured ones on average."}, "notes": ["Charges from +2 to −2 were calculated, in a supercell of 50 atoms whose images lie 9.5 Å apart. There, at one mean-value k-point, away from Γ, VASP relaxed twelve defect structures with PBEsol, and then, with r²SCAN, the best at each charge that the defect held. A relaxation stops, often at its first step in the second functional, once it is predicted to gain under 4 meV more in the first or 8 meV in the second, and that gain is counted. One that runs out of steps may have up to 50 meV left. The size correction (after Kumagai and Oba) uses a static permittivity of 11.0 to 13.3 by axis. Of two sites it is on the one that is lowest at a charge of +2, by 0.39 eV in PBEsol. Its other charges were started only there, and on another site its levels may differ.", "The remaining notes are on the crystal's structure and ground state.", "The gap in r²SCAN is typically 20 to 30% too narrow, by our tests."], "caution": "Some of these results are doubtful; see the notes after them.", "values": {"host_band_gap_eV": 4.13, "stable_charges": [2, 1, 0], "transition_levels": [{"charges": "+2/+1", "above_valence_band_eV": 2.89, "below_conduction_band_eV": 1.24}, {"charges": "+1/0", "above_valence_band_eV": 2.92, "below_conduction_band_eV": 1.21}]}, "structure": {"cell": {"a": 3.187, "b": 10.78, "c": 7.706}, "sites": [["Sr", "4c", 0, 0.2562, 0.25], ["Sn", "4a", 0, 0, 0], ["O", "4c", 0, 0.9337, 0.25], ["O", "8f", 0, 0.3748, 0.5489]], "relaxed_in": "r²SCAN", "starting_structure": "a calculated one from the Alexandria database"}, "ground_state": {"method": "r²SCAN", "program": "our DFT code", "energy_above_hull_meV_per_atom": 68, "magnetic_order": "none"}, "notes_on_the_results": {"notes": ["VASP then ran HSE06 on five of the defect's structures and on the perfect cell, with the atoms held. Those are the states that were stable in r²SCAN or might become so, and the hybrid hasn't tested any other charge. The valence-band top is the perfect cell's highest level, moved by r²SCAN's step from its k-point to the true top, and the gap of 4.1 eV is HSE06's by our DFT code. These values leave out spin–orbit coupling, which hardly changes the ground state's gap.", "As the Fermi level rises through the gap, the defect's charge goes from +2 to +1, then 0. (+2/+1) lies 2.89 eV above the valence-band top and 1.24 eV below the conduction-band bottom. (+1/0) lies 2.92 eV above the valence-band top and 1.21 eV below the conduction-band bottom. No negative state was found to be stable in the gap (though the crossing (0/−1) lies only 0.04 eV inside the conduction band).", "Counting from the valence-band top, the study from r²SCAN's energies, in the same gap, has (+2/+1) at 2.75 eV; (+1/0) at 2.88 eV.", "At a charge of +2, its 2 nearest Sn (at first 2.05 Å away) move about 0.25 Å outwards, and its 2 nearest Sr (at first 2.49 Å away) move about 0.1 Å outwards. At a charge of +1, with one unpaired electron, its 2 nearest Sn (at first 2.05 Å away) move about 0.1 Å outwards, and its 2 nearest Sr (at first 2.49 Å away) move about 0.05 Å outwards. At a charge of 0, its 2 nearest Sn (at first 2.05 Å away) move about 0.1 Å inwards, and its 2 nearest Sr (at first 2.49 Å away) move about 0.05 Å outwards.", "The charge +1 is stable by only 0.01 eV, which is within this method's error, so it may not be stable at all. HSE06 often makes so wide a gap too narrow, by a few tenths of an eV or, in the widest, by over 2 eV, so levels may lie further from one edge or both than is given, and one just inside the true gap may be missed.", "The remaining notes are on the crystal's structure and ground state.", "The crystal lies 68 meV per atom above another structure of this formula, a measured one (COD 9014162) in space group Pnma."]}, "run_times": {"this_property": ["Our DFT code, r²SCAN single point (10 atoms, 80 k-points): 4 s on 4 vCPUs (AMD EPYC).", "Our DFT code, HSE06 single point with band energies (10 atoms, 48 k-points, bands at 1 k-point): 31 s on 16 vCPUs (Intel Xeon).", "Our DFT code, r²SCAN single point with band energies (10 atoms, 144 k-points, bands at 4 k-points): 9 s on 4 vCPUs (Intel Xeon).", "Our DFT code, r²SCAN DFPT Γ-point phonons, permittivity and Born charges with their ground state (10 atoms, 80 k-points, further k-points of its own for the field's response): 31 s on 16 vCPUs (Intel Xeon).", "pydefect, finite-size charge corrections, 18 runs: 1 to 2 s each on 4 vCPUs (AMD EPYC), summing to 32 s.", "Its runs, timed or not, include those on the perfect crystal, and the semilocal search for the defect's structures."]}}